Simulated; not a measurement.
{"material": "amorphous SiO₂/largely crystalline HfO₂ with an oxide layer of 75% Nb and 25% Lu", "family": "dipole layers between amorphous silica and largely crystalline hafnia", "design": {"dopant": "Lu", "codopant": "Nb", "share": 75}, "added_cations_1e14_per_cm2": {"Lu": 1.81, "Nb": 5.44}, "method": "Learned potentials made this structure. NEP89 quenched the two films, and PET-MAD relaxed them, and then, with every mass set to 25 u, melted the middle of the stack at 5000 K, held it at 3200 K for 4.5 ps, cooled it to 1400 K in 9 ps and then to 100 K, and relaxed it. r²SCAN at 500 eV (PAW, Γ point, dipole correction) then relaxed it for up to 12 steps, towards 0.12 eV/Å. Atoms tagged 0 stayed where the potentials put them, and those tagged 2 moved as one body. The undoped stacks' and crystalline oxides' values were calculated beforehand in the DFT code, with the same PAW files. A threshold shift is the vacuum step of a blank, which is the same stack with a layer of HfO₂, less this stack's.", "check_against_measurements": "This method missed its check: for six elements, differences between mean shifts were 0.32 V off, where 0.25 was allowed and predicting no change gives 0.44. That supports a large change's direction, and not its size. The other quantities are unchecked. No measured shift was compared for Lu. No measured shift was compared for Nb.", "limits": "There is no silicon channel, gate metal or fixed charge, and the layer was put at the interface by hand. The potentials have no explicit long-range electrostatics. PET-MAD's energies favour large dipoles more than r²SCAN's do, so it probably exaggerates differences between layers. The slab's free faces can set its gap. The melt's height is fixed by an assumed volume for each oxide, which the added thickness mostly repeats.", "note": "This is one small glass. Its step scatters from glass to glass by 0.6 to 1.2 V, depending on the layer, so only the mean of many is a prediction. A state's shares are as the DFT code divides it among the atoms, and another division would give other shares.", "zero_of_the_shifts": "The blank only adds HfO₂ to HfO₂, which should shift nothing, yet its vacuum step lies 0.26 ± 0.05 V from that of the stack with no layer, for an unknown cause. So the zero of these shifts is unsure by about that much, and those from the blank were mostly more negative than the measured ones. This layer's mean shift is negative from the blank and positive from the stack with no layer, so the calculation doesn't show which way it moves a threshold.", "threshold_shift_of_all_cells_V": {"mean": -0.07, "standard_error": 0.066, "cells": 128, "mean_from_the_stack_with_no_layer": 0.194}, "r2SCAN": {"vacuum_step_hafnia_less_silica_eV": -1.602, "slab_gap_eV": 3.167, "highest_filled_state_shares": {"O": 0.93, "Si": 0.03, "Hf": 0.01, "Lu": 0.01, "Nb": 0.01}, "lowest_empty_state_shares": {"O": 0.31, "Si": 0.01, "Hf": 0.02, "Lu": 0.0, "Nb": 0.67}, "threshold_shift_V": -0.073, "largest_force_left_eV_per_angstrom": 0.098, "dopants": {"Lu": {"effective_coordination_number": 5.95, "oxygen_bond_angstrom": 2.249, "share_of_its_oxygens_on_Si": 0.08, "share_of_its_oxygens_on_Hf": 0.69}, "Nb": {"effective_coordination_number": 4.27, "oxygen_bond_angstrom": 1.898, "share_of_its_oxygens_on_Si": 0.22, "share_of_its_oxygens_on_Hf": 0.48}}, "Si_O_Si_bridges": 44, "oxygens_on_one_Si": 8, "O_O_bonds": 0}, "structure_from_the_learned_potentials": {"cell_angstrom": [10.5, 10.5, 30.0], "elements": "O O O Si O O O Si Si Si O O O O Si O O O O O O O O O O Si Si O O O Si Si O Si O O Si O O O Si Si Si O Si O O Si O O O O O O O O Si O Si O O Si Si O Si O Si Si O Si O O O Hf O O Hf O O Hf O O O Hf O O Hf Hf Hf O O Hf Hf O O O Hf Hf O O O O O O O Hf O Hf Hf Hf O O O O O O O Hf O O Hf O O Hf O Hf O O O Hf Hf O Hf O O O O O O O O Hf Hf O Lu O O O O O O Nb O Lu O Nb O Nb O O O O Nb O O Nb O O Nb O", "tags": "10011101101011011000001010011010111000100000101001110010001011000011011122122111111212222111221121222212211112121222111122112111111121211222212111111111111111111111111111", "positions_angstrom": [[5.585, 3.651, 13.23], [8.244, 7.063, 5.359], [1.873, 1.411, 7.179], [2.161, 4.594, 10.952], [3.761, 6.934, 14.109], [2.225, 6.087, 10.322], [1.326, 9.439, 7.448], [7.498, 6.298, 11.244], [10.241, 2.888, 9.763], [7.905, 9.722, 8.655], [8.458, 10.342, 12.071], [9.821, 8.393, 6.638], [8.334, 5.4, 12.323], [6.317, 4.752, 19.219], [4.308, 3.884, 6.568], [1.517, 0.592, 11.894], [7.752, 2.439, 12.327], [9.495, 9.501, 8.984], [7.973, 9.884, 5.444], [5.726, 4.216, 5.844], [7.394, 2.097, 5.712], [3.8, 10.243, 7.673], [9.986, 1.303, 13.417], [7.485, 3.846, 7.761], [7.475, 5.838, 9.679], [7.238, 3.66, 6.148], [0.405, 1.994, 6.928], [3.983, 10.195, 11.367], [6.004, 6.516, 11.821], [1.698, 5.361, 7.915], [4.968, 10.216, 12.63], [2.68, 9.256, 8.295], [3.611, 3.977, 10.717], [2.408, 9.878, 11.324], [9.734, 1.795, 10.821], [7.784, 0.582, 7.774], [1.443, 4.853, 6.384], [3.001, 4.612, 5.873], [5.8, 2.899, 10.519], [8.394, 4.509, 5.37], [8.338, 4.94, 8.619], [3.43, 1.327, 7.568], [1.965, 6.646, 8.854], [0.536, 7.417, 8.911], [7.524, 9.237, 11.422], [4.382, 4.26, 8.172], [9.295, 4.172, 9.648], [0.031, 8.687, 8.04], [7.431, 8.528, 7.616], [2.146, 9.62, 9.78], [6.17, 9.098, 12.361], [1.146, 3.518, 10.27], [0.649, 3.451, 6.291], [0.347, 5.81, 5.581], [7.012, 9.756, 9.976], [4.195, 2.248, 6.481], [9.213, 5.822, 5.896], [9.158, 5.789, 7.523], [6.117, 2.634, 12.153], [9.852, 1.128, 6.048], [8.718, 7.318, 18.622], [1.092, 1.112, 13.369], [8.248, 0.815, 6.22], [3.086, 7.684, 8.235], [8.273, 8.459, 6.201], [10.147, 2.132, 8.323], [1.419, 4.133, 13.858], [4.484, 3.28, 9.572], [3.798, 1.894, 9.04], [8.948, 1.38, 12.162], [2.11, 8.617, 12.301], [8.205, 7.793, 11.329], [9.164, 1.037, 22.365], [5.24, 9.873, 23.066], [8.535, 0.962, 17.089], [3.966, 2.731, 24.263], [5.439, 6.194, 22.753], [3.173, 10.058, 19.568], [9.345, 8.036, 21.814], [2.383, 4.087, 20.582], [8.945, 4.646, 18.45], [10.33, 4.477, 14.025], [2.098, 8.493, 16.048], [2.86, 7.756, 24.009], [9.533, 5.591, 20.787], [1.072, 4.407, 22.57], [5.333, 2.661, 22.723], [7.793, 0.994, 23.901], [0.402, 6.403, 22.553], [5.948, 7.49, 19.368], [5.979, 2.677, 20.679], [7.64, 8.074, 20.156], [2.619, 4.41, 23.872], [3.42, 9.711, 24.458], [8.811, 3.622, 22.083], [7.146, 6.825, 21.699], [0.001, 2.605, 22.83], [1.798, 1.011, 19.584], [6.039, 8.142, 23.555], [6.888, 5.981, 24.25], [3.826, 4.314, 22.227], [6.354, 4.379, 22.346], [6.622, 5.756, 14.416], [8.754, 9.515, 23.863], [1.165, 8.351, 23.1], [10.345, 6.053, 19.03], [4.213, 10.13, 16.763], [1.721, 3.868, 17.018], [7.978, 4.244, 20.26], [8.014, 7.615, 23.424], [5.727, 0.978, 18.849], [9.162, 2.664, 24.382], [3.277, 2.524, 19.64], [1.488, 2.74, 24.435], [1.59, 6.165, 24.314], [1.144, 0.748, 22.894], [3.863, 5.13, 19.864], [5.676, 7.281, 13.614], [6.259, 9.558, 20.827], [1.299, 4.5, 18.939], [10.251, 9.844, 22.301], [3.893, 7.784, 22.351], [0.898, 9.828, 20.62], [5.172, 3.049, 18.766], [6.177, 0.051, 24.641], [4.838, 6.078, 18.455], [3.54, 7.64, 18.54], [2.384, 1.842, 17.255], [6.446, 2.992, 17.167], [2.087, 8.28, 19.759], [7.037, 0.945, 20.296], [0.656, 5.838, 16.922], [7.926, 4.307, 23.748], [6.141, 6.547, 16.855], [6.457, 0.932, 22.336], [1.424, 6.584, 20.721], [10.474, 3.102, 16.725], [6.687, 2.746, 24.231], [9.318, 6.04, 23.76], [3.843, 0.934, 22.387], [4.044, 6.022, 24.272], [8.537, 3.011, 17.282], [2.719, 1.13, 24.034], [9.54, 8.815, 16.433], [5.569, 3.867, 15.376], [7.167, 9.146, 17.617], [6.847, 8.384, 14.887], [4.146, 4.347, 17.322], [4.245, 9.521, 13.908], [2.248, 4.494, 15.182], [8.978, 6.546, 15.499], [2.507, 8.287, 14.145], [8.586, 10.009, 19.755], [5.026, 9.415, 18.64], [0.731, 7.919, 18.385], [7.496, 7.71, 16.466], [0.852, 7.314, 14.308], [0.463, 7.503, 16.178], [5.612, 1.149, 12.656], [1.894, 4.87, 12.509], [1.805, 0.117, 14.481], [1.723, 2.552, 13.644], [3.211, 0.812, 15.886], [1.021, 2.386, 20.886], [8.273, 2.413, 19.407], [8.55, 5.128, 14.241], [7.969, 3.716, 15.301], [4.335, 2.037, 15.258], [9.278, 10.072, 17.925], [0.397, 0.367, 18.258]]}, "structure_after_r2SCAN": {"cell_angstrom": [10.5, 10.5, 30.0], "elements": "O O O Si O O O Si Si Si O O O O Si O O O O O O O O O O Si Si O O O Si Si O Si O O Si O O O Si Si Si O Si O O Si O O O O O O O O Si O Si O O Si Si O Si O Si Si O Si O O O Hf O O Hf O O Hf O O O Hf O O Hf Hf Hf O O Hf Hf O O O Hf Hf O O O O O O O Hf O Hf Hf Hf O O O O O O O Hf O O Hf O O Hf O Hf O O O Hf Hf O Hf O O O O O O O O Hf Hf O Lu O O O O O O Nb O Lu O Nb O Nb O O O O Nb O O Nb O O Nb O", "tags": "10011101101011011000001010011010111000100000101001110010001011000011011122122111111212222111221121222212211112121222111122112111111121211222212111111111111111111111111111", "positions_angstrom": [[5.6, 3.693, 13.157], [8.244, 7.063, 5.359], [1.873, 1.411, 7.179], [2.176, 4.585, 10.924], [3.739, 7.027, 14.081], [2.254, 6.082, 10.31], [1.326, 9.439, 7.448], [7.463, 6.325, 11.205], [10.246, 2.897, 9.75], [7.905, 9.722, 8.655], [8.462, 10.354, 12.047], [9.821, 8.393, 6.638], [8.297, 5.414, 12.269], [6.187, 4.777, 19.113], [4.308, 3.884, 6.568], [1.621, 0.738, 11.858], [7.76, 2.452, 12.288], [9.495, 9.501, 8.984], [7.973, 9.884, 5.444], [5.726, 4.216, 5.844], [7.394, 2.097, 5.712], [3.8, 10.243, 7.673], [9.998, 1.315, 13.371], [7.485, 3.846, 7.761], [7.462, 5.856, 9.648], [7.238, 3.66, 6.148], [0.405, 1.994, 6.928], [4.011, 10.165, 11.289], [5.97, 6.56, 11.769], [1.698, 5.361, 7.915], [4.957, 10.259, 12.579], [2.68, 9.256, 8.295], [3.623, 3.955, 10.713], [2.416, 9.954, 11.286], [9.751, 1.797, 10.801], [7.784, 0.582, 7.774], [1.443, 4.853, 6.384], [3.001, 4.612, 5.873], [5.837, 2.929, 10.461], [8.394, 4.509, 5.37], [8.338, 4.94, 8.619], [3.43, 1.327, 7.568], [1.965, 6.646, 8.854], [0.536, 7.417, 8.911], [7.511, 9.258, 11.412], [4.382, 4.26, 8.172], [9.291, 4.176, 9.651], [0.031, 8.687, 8.04], [7.431, 8.528, 7.616], [2.115, 9.671, 9.754], [6.165, 9.137, 12.357], [1.158, 3.525, 10.232], [0.649, 3.451, 6.291], [0.347, 5.81, 5.581], [7.001, 9.773, 9.967], [4.195, 2.248, 6.481], [9.213, 5.822, 5.896], [9.158, 5.789, 7.523], [6.133, 2.666, 12.093], [9.852, 1.128, 6.048], [8.611, 7.312, 18.458], [1.103, 1.159, 13.336], [8.248, 0.815, 6.22], [3.086, 7.684, 8.235], [8.273, 8.459, 6.201], [10.147, 2.132, 8.323], [1.391, 4.18, 13.841], [4.494, 3.28, 9.555], [3.798, 1.894, 9.04], [8.951, 1.39, 12.13], [2.043, 8.722, 12.268], [8.183, 7.812, 11.312], [9.039, 1.068, 22.229], [5.115, 9.904, 22.93], [8.463, 0.98, 16.96], [3.841, 2.762, 24.127], [5.314, 6.225, 22.617], [3.092, 10.086, 19.472], [9.222, 8.068, 21.68], [2.273, 4.121, 20.464], [8.841, 4.659, 18.332], [10.3, 4.513, 13.961], [2.031, 8.538, 15.994], [2.735, 7.787, 23.874], [9.382, 5.647, 20.658], [0.947, 4.438, 22.434], [5.208, 2.692, 22.587], [7.669, 1.025, 23.765], [0.277, 6.434, 22.417], [5.849, 7.504, 19.259], [5.934, 2.712, 20.548], [7.554, 8.086, 20.019], [2.495, 4.441, 23.736], [3.296, 9.742, 24.322], [8.693, 3.648, 21.947], [7.021, 6.861, 21.573], [-0.124, 2.636, 22.694], [1.729, 1.039, 19.479], [5.914, 8.173, 23.419], [6.763, 6.012, 24.114], [3.701, 4.345, 22.091], [6.229, 4.41, 22.21], [6.604, 5.813, 14.343], [8.629, 9.546, 23.727], [1.04, 8.382, 22.964], [10.247, 6.071, 18.922], [4.177, 10.157, 16.655], [1.667, 3.884, 16.938], [7.856, 4.251, 20.126], [7.89, 7.646, 23.288], [5.646, 0.996, 18.744], [9.037, 2.695, 24.247], [3.199, 2.575, 19.534], [1.364, 2.771, 24.299], [1.465, 6.196, 24.178], [1.019, 0.779, 22.759], [3.714, 5.229, 19.768], [5.645, 7.328, 13.565], [6.192, 9.576, 20.697], [1.173, 4.504, 18.828], [10.126, 9.875, 22.166], [3.768, 7.815, 22.216], [0.808, 9.864, 20.506], [5.095, 3.05, 18.638], [6.052, 0.082, 24.505], [4.73, 6.11, 18.35], [3.436, 7.69, 18.42], [2.359, 1.867, 17.144], [6.399, 3.015, 17.066], [1.993, 8.311, 19.657], [6.967, 0.963, 20.178], [0.589, 5.876, 16.836], [7.801, 4.338, 23.612], [6.069, 6.538, 16.76], [6.332, 0.964, 22.2], [1.293, 6.608, 20.596], [10.429, 3.123, 16.6], [6.562, 2.777, 24.095], [9.193, 6.071, 23.624], [3.718, 0.966, 22.251], [3.92, 6.053, 24.136], [8.49, 3.03, 17.159], [2.594, 1.161, 23.898], [9.474, 8.854, 16.332], [5.522, 3.928, 15.3], [7.099, 9.164, 17.563], [6.814, 8.42, 14.844], [4.081, 4.354, 17.23], [4.188, 9.636, 13.861], [2.209, 4.617, 15.144], [8.935, 6.575, 15.426], [2.455, 8.362, 14.103], [8.535, 10.022, 19.654], [4.939, 9.436, 18.536], [0.622, 7.958, 18.299], [7.44, 7.709, 16.418], [0.819, 7.354, 14.23], [0.395, 7.538, 16.093], [5.598, 1.19, 12.568], [1.894, 4.845, 12.474], [1.771, 0.116, 14.425], [1.704, 2.581, 13.75], [3.201, 0.852, 15.77], [0.932, 2.411, 20.773], [8.198, 2.423, 19.28], [8.521, 5.154, 14.175], [7.924, 3.73, 15.2], [4.33, 2.08, 15.158], [9.214, 10.109, 17.814], [0.333, 0.408, 18.141]]}, "run_times": ["melt and quench of 2 cells with the learned potential PET-MAD, 64 runs (170 atoms): 2,197 to 5,024 s each on 4 vCPUs (AMD EPYC, Intel Xeon).", "r²SCAN relaxation, 128 runs (170 atoms): 110 to 1,292 s each on 16 vCPUs (AMD EPYC, Intel Xeon).", "HSE06 single point, 4 runs (170 atoms): 473 to 808 s each on 16 vCPUs (AMD EPYC, Intel Xeon)."]}